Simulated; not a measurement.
{"formula": "La2YRhO6", "space_group": "P2_1/c", "property": "point defect", "of": {"defect": "Zr on La's site"}, "method": {"name": "r²SCAN supercell at one k-point, searched from several starting structures in PBEsol, corrected for its size, and set against HSE06's band edges", "program": "VASP 6.6.1, with our DFT code for the band edges and the permittivity, and pydefect 0.10.1 for the correction"}, "notes": ["Charges from +1 to −1 were calculated, in a supercell of 80 atoms whose images lie 11.4 Å apart. There, at one mean-value k-point, away from Γ, VASP relaxed twelve defect structures with PBEsol, and then, with r²SCAN, the best at each charge that the defect held. A relaxation stops, often at its first step in the second functional, once it is predicted to gain under 4 meV more in the first or 8 meV in the second, and that gain is counted. One that runs out of steps may have up to 50 meV left. The size correction (after Kumagai and Oba) uses a static permittivity of 21 to 23 by axis.", "Each charge's spin was chosen at a k-point that splits degenerate levels, and in PBEsol unless another came close there, so a higher one may be the true one. Only the nearest neighbours are listed, so longer bonds may be left out.", "The remaining notes are on the crystal's structure and ground state.", "In our tests on compounds of Rh, Ir, Pd, Pt or Au with oxygen or a halogen, the gap in r²SCAN was typically 30 to 50% narrower than HSE06's, which may itself be too wide."], "caution": "Some of these results are doubtful; see the notes after them.", "values": {"stable_charges": null, "transition_levels": null, "formation_energy_with_fermi_level_at_valence_band_top_eV": null, "formation_energy_with_fermi_level_in_mid_gap_eV": null}, "structure": {"cell": {"a": 5.712, "b": 5.904, "c": 9.88, "beta": 124.25}, "sites": [["La", "4e", 0.2673, 0.0536, 0.7509], ["Y", "2a", 0, 0, 0], ["Rh", "2d", 0.5, 0, 0.5], ["O", "4e", 0.1536, 0.0382, 0.2612], ["O", "4e", 0.2649, 0.6949, 0.0554], ["O", "4e", 0.3678, 0.2098, 0.0563]], "relaxed_in": "r²SCAN", "starting_structure": "a calculated one from the Alexandria database"}, "ground_state": {"method": "r²SCAN", "program": "our DFT code", "energy_above_hull_meV_per_atom": 32, "magnetic_order": "none"}, "notes_on_the_results": {"notes": ["The band edges are HSE06's, by our DFT code, 3.6 eV apart. Aligned by the mean electrostatic potential, HSE06's valence-band top lies 0.99 eV below r²SCAN's, and its conduction-band bottom 0.57 eV above r²SCAN's, whose gap is 2.07 eV with the supercell's settings. Unless it is said below, a deep level stays put while those edges move, so its depth changes by that edge's shift.", "The defect's levels aren't settled, since at a charge of 0 a run didn't finish or didn't settle.", "The study goes on without counting those runs of the defect, so none of the numbers below is settled. As the Fermi level rises through the gap, the defect's charge goes from +1 to 0, then −1. (+1/0) lies 2.32 eV above the valence-band top and 1.31 eV below the conduction-band bottom. (0/−1) lies 2.99 eV above the valence-band top and 0.63 eV below the conduction-band bottom. A missing state could only deepen the donor level.", "At a charge of +1, it has 7 O at 2.11 to 3.04 Å, where La had 7 O at 2.40 to 2.89 Å. At a charge of 0, with one unpaired electron and 82% of the atoms' spin on one Rh, it has 6 O at 1.98 to 2.32 Å, where La had 7 O at 2.40 to 2.89 Å (of which 1 O is now 3.10 Å away), and one O atom has moved 0.7 Å towards the defect's site. At a charge of −1, it has 6 O at 1.90 to 2.35 Å, where La had 7 O at 2.40 to 2.89 Å (of which 1 O is now 3.17 Å away), and lies 0.3 Å off the site, and one O atom has moved 1.0 Å towards the defect's site.", "Formation energy, not settled: 2.60 eV with the Fermi level in mid-gap (0.78 eV at the valence-band top and 2.47 eV at the conduction-band bottom), under the conditions of growth that favour the defect most, with chemical potentials, counted from the elements at 0 K, of −8.04 eV for Zr and −6.47 eV for La, in equilibrium with elemental Rh, solid La₂O₃ from the Materials Project, solid LaRhO₃ from the Materials Project and solid La₂Zr₂O₇ from the Materials Project. These energies put the crystal 32 meV per atom above its competing phases of other formulas, so it is taken as level with them, which narrows the chemical potentials' range or fixes them.", "At a charge of 0 the defect can capture a hole from the valence-band top, which frees 2.32 eV. Its luminescence isn't settled, since its levels aren't, so these numbers are only for information. The atoms then move, by 3.2 amu^½ Å in mass-weighted distance, and give 1.29 eV to phonons, so the emission peaks at 1.03 eV. Of that relaxation, 0.24 eV is the correction for the cell's size, mostly for the ions' polarisation beyond it. The motion and its forces are only those within the cell. By the forces that set off that motion, the phonons' mean energy is 46 meV, and so the Huang–Rhys factor is 28. That makes the band 0.58 eV wide at half its height in the cold, and 0.68 eV at 300 K. The two states' parabolas cross 0.21 eV up, which is the classical barrier to capture without light. Any error in HSE06's gap passes into these energies.", "At a charge of 0 at least one starting structure didn't settle, or rearranged the whole cell, and is left out. Where Zr has a partly filled d or f shell, its levels are less sure, since r²SCAN misplaces such a shell."], "on_the_method": {"known_error": "Twenty donors' levels were 0.15 eV from measured ones on average, but the seven deeper than 0.1 eV were 0.4 off and the worst 1.4; formation energies were 0.5 eV off for Schottky and Frenkel pairs, nearly all in halides, and a like calculation of neutral oxygen vacancies was 0.8 eV off."}}, "run_times": {"this_property": ["Our DFT code, r²SCAN single point (20 atoms, 36 k-points): 19 s on 4 vCPUs (Intel Xeon).", "Our DFT code, HSE06 single point with band energies (20 atoms, 36 k-points, bands at 6 k-points): 3.5 min on 16 vCPUs (Intel Xeon).", "Our DFT code, r²SCAN single point with band energies (20 atoms, 80 k-points, bands at 4 k-points): 24 s on 4 vCPUs (Intel Xeon).", "Our DFT code, r²SCAN DFPT Γ-point phonons, permittivity and Born charges with their ground state (20 atoms, 60 k-points, further k-points of its own for the field's response): 96 s on 16 vCPUs (Intel Xeon).", "pydefect, finite-size charge corrections, 13 runs: 1 to 2 s each on 4 vCPUs, summing to 25 s.", "Its runs, timed or not, include those on the perfect crystal, and any on an element, but not those behind its hull of competing phases."]}}